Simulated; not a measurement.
{"formula": "Y3Ga3Ge2", "space_group": "Cmcm", "property": "electric field gradients and quadrupole couplings", "method": {"name": "r²SCAN", "program": "dft", "known_error": "In our tests on 74 crystals, 83 quadrupole couplings of various elements lay typically 10% from the measured ones, and within 25% four times in five, though small ones can be far off."}, "notes": ["The gradients are for atoms at rest. Vzz is the tensor's principal value of largest size. A coupling is the size of eQVzz/h, for the isotope's tabulated quadrupole moment Q (Stone, IAEA, INDC(NDS)-0833, 2021). A site's number counts its element's sites in the structure's order."], "caution": "Some of these results are doubtful; see the notes after them.", "values": {"sites": {"Y1": {"Vzz_1e21_V_per_m2": -3.64, "asymmetry": 0.23}, "Y2": {"Vzz_1e21_V_per_m2": 3.15, "asymmetry": 0.94}, "Ga1": {"Vzz_1e21_V_per_m2": 2.94, "asymmetry": 0.09, "Vzz_axis": "along c", "isotope": "69Ga", "quadrupole_coupling_size_MHz": 12.1, "highest_NQR_line_MHz": 6.08}, "Ga2": {"Vzz_1e21_V_per_m2": -3.08, "asymmetry": 0.7, "Vzz_axis": "at 45° to its shortest bond (to Ga)", "isotope": "69Ga", "quadrupole_coupling_size_MHz": 12.7, "highest_NQR_line_MHz": 6.87}, "Ge": {"Vzz_1e21_V_per_m2": -7.53, "asymmetry": 0.62, "isotope": "73Ge", "quadrupole_coupling_size_MHz": 35.7, "highest_NQR_line_MHz": 5.76}}}, "structure": {"cell": {"a": 4.057, "b": 11.017, "c": 15.405}, "sites": [["Y", "4c", 0, 0.0742, 0.25], ["Y", "8f", 0, 0.3585, 0.0917], ["Ga", "4c", 0, 0.811, 0.25], ["Ga", "8f", 0, 0.0641, 0.0608], ["Ge", "8f", 0, 0.3411, 0.6196]], "relaxed_in": "r²SCAN", "starting_structure": "a calculated one from the Alexandria database"}, "ground_state": {"method": "r²SCAN", "program": "dft", "energy_above_hull_meV_per_atom": 70, "magnetic_order": "none"}, "notes_on_the_results": {"notes": ["By Löwdin's projections, Ga1's p orbital along the axis of Vzz holds 0.67 electrons, and the two across it 0.81 each on average; Ga2's p orbital along the axis of Vzz holds 0.86 electrons, and the two across it 0.77 each on average. These counts move charge from anions to cations, so they compare only between sites with like neighbours, and to about 0.03 electron. In our tests an imbalance of under 0.2 electron followed the gradient poorly.", "At Y1, Y2 and Ge, a coarser mesh of k-points may change the gradient by up to a quarter, or by 0.04 × 10²¹ V/m² where it is small.", "Where the asymmetry is near 1, Vzz's sign and axis say little."]}, "run_times": {"this_property": ["r²SCAN single point with electric field gradients, 2 runs (16 atoms): 14 s (288 k-points) and 48 s (576 k-points) on 16 vCPUs (Intel Xeon).", "r²SCAN single point (16 atoms, 288 k-points): 16 s on 16 vCPUs (AMD EPYC).", "Together these used 21 vCPU-minutes."]}}